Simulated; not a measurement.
{"formula": "C7H7Cl2NO2S", "space_group": "P-1", "property": "effective masses", "method": {"name": "r²SCAN+rVV10 without spin–orbit coupling or phonons, as the bare bands' conductivity masses, averaged over each edge's carriers at 300 K", "program": "The DFT code and BoltzTraP2 26.3.1"}, "notes": ["A carrier's mass is the harmonic mean over directions.", "The distance to the next band is the least at one k-point, among the states within 0.1 eV of the edge.", "Values are capped at 50 mₑ. A heavier mass is only rough, and the interpolation's noise can make it far too light.", "Coordinates of k are in the reciprocal axes of the conventional cell.", "The remaining notes are on the crystal's structure and ground state.", "In a crystal of molecules, the gap in r²SCAN+rVV10 was typically 35 to 45% narrower than by G₀W₀ in our tests."], "caution": "Some of these results are doubtful; see the notes after them.", "values": {"electron_mass_mₑ": 5.4, "electron_masses_by_direction_mₑ": {"along a": 2.0, "at 4° from the normal to the ab plane": 29, "normal to the ac plane": "over 50"}, "electron_density_of_states_mass_mₑ": 7.4, "effective_density_of_conduction_states_at_300_K_per_cm3": 5.1e+20, "conduction_bottom_at": "near k = (0.49, 0.22, 0.01)", "distance_to_the_next_conduction_band_eV": 0.17, "hole_mass_mₑ": 3.7, "hole_masses_by_direction_mₑ": {"at 13° from b": 2.4, "at 15° from the normal to the bc plane": 3.2, "at 9° from c": 11}, "hole_density_of_states_mass_mₑ": 3.5, "effective_density_of_valence_states_at_300_K_per_cm3": 1.7e+20, "valence_top_at": "zone-boundary point k = (0, 0, 0.5)", "distance_to_the_next_valence_band_eV": 0.3}, "structure": {"cell": {"a": 5.848, "b": 8.007, "c": 9.909, "alpha": 95.24, "beta": 102.25, "gamma": 88.48}, "sites": [["C", "2i", 0.0098, 0.1818, 0.3384], ["C", "2i", 0.0348, 0.7207, 0.3889], ["C", "2i", 0.1576, 0.3258, 0.5621], ["C", "2i", 0.1827, 0.2783, 0.428], ["C", "2i", 0.1849, 0.8644, 0.6129], ["C", "2i", 0.2064, 0.8174, 0.4779], ["C", "2i", 0.2746, 0.7128, 0.9844], ["H", "2i", 0.0501, 0.6814, 0.2838], ["H", "2i", 0.0355, 0.9861, 0.838], ["H", "2i", 0.3348, 0.3144, 0.3921], ["H", "2i", 0.2891, 0.6286, 0.0662], ["H", "2i", 0.3547, 0.657, 0.9011], ["H", "2i", 0.3584, 0.8555, 0.4426], ["H", "2i", 0.3515, 0.8347, 0.0242], ["O", "2i", 0.1276, 0.168, 0.9763], ["O", "2i", 0.1295, 0.4118, 0.1499], ["N", "2i", 0.0398, 0.1259, 0.2041], ["S", "2i", 0.0263, 0.2565, 0.0833], ["Cl", "2i", 0.3801, 0.4406, 0.6728], ["Cl", "2i", 0.4055, 0.9786, 0.7246]], "relaxed_in": "r²SCAN+rVV10", "starting_structure": "a measured one from the Crystallography Open Database"}, "ground_state": {"method": "r²SCAN+rVV10", "program": "dft", "energy_above_hull_meV_per_atom": 290, "magnetic_order": "none"}, "notes_on_the_results": {"notes": ["Electrons, whose edge lies at a point near k = (0.49, 0.22, 0.01): 1.96 mₑ along a, 29.1 at 4° from the normal to the ab plane and 130 normal to the ac plane, with a harmonic mean of 5.44. Their density-of-states mass, with all bands and valleys, is 7.43 mₑ. At the edge's own wavevector, the next band lies 0.21 eV higher. Among the states within 0.1 eV of the edge, that vertical distance falls to about 0.17 eV.", "HSE06 puts the conduction bottom at zone-boundary point k = (0.5, 0.5, 0), so the electrons' masses may differ from these.", "The remaining notes are on the crystal's structure and ground state.", "Its volume ends 6% smaller than in the measured structure from which it began. The calculation leaves out thermal and zero-point expansion."], "on_the_method": {"known_error": "We have no test on crystals of molecules or on bands as narrow as its electrons' and holes', whose masses depend strongly on the functional, and whose real carriers often hop as small polarons."}}, "run_times": {"this_property": ["r²SCAN+rVV10 single point with band energies, 5 runs (40 atoms, 24 k-points): from 7 s (bands at 1 k-point) to 28 s (bands at 320 k-points) on 16 vCPUs (AMD EPYC), summing to 1.7 min.", "BoltzTraP2, band interpolation and Boltzmann transport (40 atoms, 6 bands, 310 irreducible k-points): 3 s on 4 vCPUs (AMD EPYC).", "Together these used 27 vCPU-minutes."]}}